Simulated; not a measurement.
{"formula": "Na3La2HoSe6", "space_group": "C2/m", "property": "Bader charges", "method": {"name": "r²SCAN+rVV10, with Bader's analysis of the density", "program": "our DFT code", "known_error": "In our tests on ten compounds of lanthanides with 4f in the core, our DFT code's charge on the lanthanide was 0.03 to 0.08 e higher than VASP's, and no other element's differed by more."}, "notes": ["A Bader charge is not an oxidation state: in a salt it's usually smaller, and in an alloy it also counts how the atoms share the space.", "Our own script averages the atoms' charges, and gives any maximum of the density on a bond between two like atoms of a non-metal or metalloid to those atoms.", "The remaining notes are on the crystal's structure and ground state.", "Ho is calculated as trivalent, with its 4f electrons held in the core, so their moment and levels are left out. Its PAW file is pslibrary's, regenerated with an added f projector that was set by agreement with VASP.", "The gap in r²SCAN+rVV10 is usually too narrow, but the 4f levels that are left out, above all Pr's and Tb's, can really lie inside a wide gap, and make the real one narrower still."], "values": {"mean_charges_e": {"Na": 0.86, "La": 1.84, "Ho": 1.9, "Se": -1.36}, "mean_basin_volumes_Å3": {"Na": 9.8, "La": 21.8, "Ho": 16.2, "Se": 39.1}}, "structure": {"cell": {"a": 7.381, "b": 12.791, "c": 7.282, "beta": 109.78}, "sites": [["Na", "2a", 0, 0, 0], ["Na", "4g", 0, 0.3327, 0], ["La", "4h", 0, 0.1665, 0.5], ["Ho", "2d", 0, 0.5, 0.5], ["Se", "4i", 0.2594, 0, 0.7372], ["Se", "8j", 0.2395, 0.34, 0.7391]], "relaxed_in": "r²SCAN+rVV10", "starting_structure": "a calculated one from the Alexandria database"}, "ground_state": {"method": "r²SCAN+rVV10", "program": "our DFT code", "energy_above_hull_meV_per_atom": 8, "magnetic_order_without_4f_moments": "none"}, "run_times": {"this_property": ["Our DFT code, r²SCAN+rVV10 single point with Bader charges (12 atoms, 5×5×5 k-mesh): 15 s on 16 vCPUs (Intel Xeon)."]}}